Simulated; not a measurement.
{"step": "H2* + O* → OH* + H*", "face": "hexagonal MoSi₂(10-11)", "about": "Part of a network of reactions for the thermal atomic layer deposition of MoSi2 on itself. The slab was cut from the crystal at rev-vdW-DF2's lattice (a = 4.612, c = 6.600 Å), and is 6.8 Å thick, with its lowest 45% of atoms held and Si outermost. In rev-vdW-DF2 it had the lowest surface energy, by only 0.7%, of 24 endings of 6 low-index faces that aren't polar, each in its smallest cell, at chemical potentials midway between those of the film's equilibria with its two neighbouring solids. In rev-vdW-DF2's tests of this slab with Cl, CO and an adatom, a finer k-mesh than the energies' moved an energy of adsorption by up to 0.02 eV (1.5%), a wider cell (where the site was the same) by 0.02 eV (1.3%), and more held layers by 0.03 eV (2.0%), where the percentages are of those energies' mean size. The solid MoSi2 of a cycle's reactions is the usual form, against which this one's static energy is +0.028 eV an atom in rev-vdW-DF2. The film is taken to be this form of the crystal, though it may grow in another, or be amorphous.", "method": "Plane-wave PAW DFT in our DFT code. rev-vdW-DF2 made the structures and vibrations, from starts that learned potentials proposed, and r²SCAN+rVV10, optB88-vdW and RPBE are single points on those structures. optB88-vdW is close kin to rev-vdW-DF2, so their agreement shows little, and RPBE has no dispersion, so it binds large fragments too weakly. A star marks what is adsorbed. Each fragment is alone in its cell on a clean face, where a film that grows is crowded and rough. Energies are electronic, with no zero-point energy unless they say so. The slab is Mo18Si42, with its lowest 27 atoms held, in a cell of 1.07 nm² by 25 Å, with a dipole correction. Its k-mesh is 2×2 shifted for structures and 3×3 for energies, which are extrapolated from a Gaussian smearing of 0.2 eV. Each energy had a search for lower electronic states. rev-vdW-DF2's also tested for a magnet, and the other methods have spin only where it found one. Wavenumbers are with the slab held still, so by the reduced mass the stretch of a bond to one of its atoms is too low, by up to about half where that atom is much the lighter. Reactants and products are each at their lowest found, and apart, from runs that aren't among those timed here. For a metal complex that any cycle doses, a whole silane, H2, O2, O3 and N2O, that is only among the forms in which it lands from the gas. Atoms count as bonded within 1.22 times the sum of their covalent radii plus 0.1 Å, and hollows of different stacking aren't told apart.", "search": "The learned potential PET-MAD began 18 scans and 40 guesses with the bonds half made, and refined the lowest, which it also tried at 24 other places. Another learned potential climbed from 32 copies of the lowest tops. DFT tried 2 of the lowest paths, and a lower one may exist. Moves between sites and conformers are taken to be faster than the step. One calculator jumped between all these structures, which is the likely cause of any warning on its trajectory's energy.", "known_errors": ["Against 15 barriers of small molecules on Ru, Rh, Ir and NiAl, derived from measurements (three are those of functionals that match molecular beams, one of them RPBE), the mean absolute error was 0.41 eV (46% of the mean size) in rev-vdW-DF2, 0.50 (55%) in r²SCAN+rVV10, 0.35 (39%) in optB88-vdW and 0.16 (18%) in RPBE. On average rev-vdW-DF2 put the 7 from the gas 0.56 eV (77%) too low, the 5 splittings on the surface 0.29 eV (31%) too low and the 3 recombinations 0.28 eV (22%) too high. In rev-vdW-DF2, 29 differences between them of over 0.2 eV (0.87 on average) were 58% off, and 86% had the right sign. So rev-vdW-DF2 missed our pass mark (0.2 eV and 25%, with differences under 50% off and 85% right in sign). RPBE met it. Trends between faces are barely tested. No measured case had a halogen, a precursor or a large ligand, or was on Mo or a silicide.", "A random 162 steps were searched again on PET-MAD alone, about three times as hard and from another seed. In rev-vdW-DF2 its top was over 0.1 eV lower (about 14% of a typical barrier) in 24, and that much higher in 11. Only 10 of the lower ones were converged saddles that lead to the products, and those were at most 0.5 eV lower.", "As a test of the program alone, VASP made r²SCAN+rVV10 single points on the same structures for 1099 steps of smaller fragments without spin. Its barriers differed from our DFT code's by a mean 0.004 eV (0.6% of their mean size), and by at most 0.03."], "outcome": "The top is a saddle that was converged on DFT's forces, with a negative curvature along its mode. DFT relaxations from its two sides gave the structures before and after it. Those could stop at 0.05 eV/Å, so either may be a shelf and no true minimum.", "top_above_the_reactants_eV": {"rev-vdW-DF2": 0.74, "r²SCAN+rVV10": 0.71, "optB88-vdW": 0.77, "RPBE": 0.96, "range": "0.25 eV, 31% of their mean size (0.06 eV without RPBE)"}, "reaction_energy_eV": {"rev-vdW-DF2": -0.52, "r²SCAN+rVV10": -0.75, "optB88-vdW": -0.47, "RPBE": -0.32, "range": "0.43 eV, 83% of their mean size (0.28 eV without RPBE)", "signs": "agree"}, "rates": {"about": "By transition-state theory, at kT/h over the highest in free energy of the top and the two sides, with no tunnelling, diffusion or count of equivalent paths. Where two fragments meet, a constant is per site, and is to be multiplied by both coverages. The adsorbate's atoms vibrate harmonically on a rigid slab, with imaginary modes and those under 50 cm⁻¹ raised to that, which understates the entropy of what is loosely bound.", "°C": [200, 300, 400], "forward": {"rev-vdW-DF2_zero_point_change_to_the_top_eV": 0.05, "rev-vdW-DF2_prefactor_over_the_top_at_300_°C_per_s": "9.9e+09", "log10_rate_constant_per_s": {"rev-vdW-DF2": [1.8, 3.1, 4.0], "r²SCAN+rVV10": [2.1, 3.3, 4.2], "optB88-vdW": [1.4, 2.8, 3.7], "RPBE": [-0.5, 1.2, 2.3], "range": [2.6, 2.1, 1.9], "range_without_RPBE": [0.7, 0.5, 0.5]}}, "backward": {"rev-vdW-DF2_zero_point_change_to_the_top_eV": -0.12, "rev-vdW-DF2_prefactor_over_the_top_at_300_°C_per_s": "6.7e+12", "log10_rate_constant_per_s": {"rev-vdW-DF2": [0.7, 2.8, 4.4], "r²SCAN+rVV10": [-1.5, 1.0, 2.8], "optB88-vdW": [0.8, 3.0, 4.5], "RPBE": [0.5, 2.7, 4.2], "range": [2.3, 2.0, 1.7], "range_without_RPBE": [2.3, 2.0, 1.7]}}}, "in_rev-vdW-DF2": {"apart": {"H2*": "no bond to the slab", "O*": "O to 2 Si", "H*": "H to 1 Mo and 1 Si", "OH*": "O to 1 Mo and 1 Si"}, "along_the_path": {"before": {"eV_against_the_top_on_the_structures_mesh": -0.63, "parting_H1–H2_Å": 0.75, "forming_H1–O3_Å": 2.5, "bonded": "O to 1 Mo and 1 Si"}, "top": {"eV_against_the_top_on_the_structures_mesh": 0.0, "parting_H1–H2_Å": 0.88, "forming_H1–O3_Å": 1.48, "bonded": "H to 1 Si; O to 1 Mo and 1 Si"}, "after": {"eV_against_the_top_on_the_structures_mesh": -1.04, "parting_H1–H2_Å": 2.11, "forming_H1–O3_Å": 0.98, "bonded": "H to 1 Si; O to 1 Mo and 1 Si"}}, "at_the_top": {"bonds_to_the_slab_Å": {"H2–Si(s)": [1.89], "O3–Si(s)": [1.67], "O3–Mo(s)": [2.19]}, "own_bonds_Å": {"H1–H2": 0.88}, "bader_charge_e": -1.37, "bader_charges_e": {"H1": 0.29, "H2": -0.3, "O3": -1.35}, "work_function_eV": {"clean": 5.07, "with_it": 4.99}, "d_band_centre_of_the_bonded_atoms_when_clean_eV": -0.1, "largest_move_of_a_slab_atom_Å": 0.45, "wavenumbers_cm-1": "798i 247 315 485 623 766 1038 1156 2223", "structure_Å": "H1 0.00 0.00 0.95; H2 0.18 -0.86 1.04; O3 -0.50 1.34 0.56; Si(s) -0.28 -1.69 -0.60; Mo(s) 0.43 2.37 -1.13; Si(s) -2.05 0.93 0.07"}}, "run_times": ["a search for a fragment's poses with the learned potential PET-MAD (62 atoms): 110 s on 16 vCPUs (AMD EPYC).", "a search for a step's saddles with the learned potential PET-MAD (63 atoms): 844 s on 16 vCPUs (Intel Xeon).", "rev-vdW-DF2 search for a saddle and its ends in our DFT code, with the learned potential PET-MAD choosing the steps (63 atoms): 1,343 s on 16 vCPUs (AMD EPYC).", "rev-vdW-DF2 relaxation of a slab in our DFT code (60 atoms): 35 s on 16 vCPUs (Intel Xeon).", "rev-vdW-DF2 single point on a slab in our DFT code, with a search for lower electronic states, 3 runs (60 to 63 atoms): 21 to 159 s each on 16 vCPUs (AMD EPYC, Intel Xeon).", "r²SCAN+rVV10 single point on a slab in our DFT code, with a search for lower electronic states, 2 runs (60 to 63 atoms): 94 to 175 s each on 16 vCPUs (Intel Xeon).", "optB88-vdW single point on a slab in our DFT code, with a search for lower electronic states, 2 runs (60 to 63 atoms): 19 to 38 s each on 16 vCPUs (AMD EPYC, Intel Xeon).", "RPBE single point on a slab in our DFT code, with a search for lower electronic states, 2 runs (60 to 63 atoms): 25 to 33 s each on 16 vCPUs (Intel Xeon).", "searches for saddles and their ends with a learned potential, and not DFT (63 atoms): 31 s on one shared H100.", "rev-vdW-DF2 force constants of an adsorbate by finite differences in our DFT code (63 atoms): 487 s on 16 vCPUs (Intel Xeon)."]}